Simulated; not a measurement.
{"subject": "Diffusion of Cu as an interstitial, at charge +1, along the (110) twin boundary of HfO2 (monoclinic)", "series": ["Interstitials diffusing along the (110) twin boundary of HfO2 (monoclinic), in which the moving element or its charge changes", "Diffusion of Cu as an interstitial, at charge +1, along grain boundaries of HfO2 (monoclinic), in which the boundary changes"], "method": "Plane-wave PAW r²SCAN, at a cutoff of 540 eV, with no spin–orbit coupling, zero-point energy, tunnelling or entropy. The periodic cell has 324 sites and one defect, 9.5 Å from its images. Its size is fixed, as are the atoms at its second boundary, 16.4 Å away. The perfect crystal's cell has 240 sites, and meshes that are about as dense. A learned potential proposed the defect's forms and the hops between them, some of several atoms at once, within about 4.5 Å of the boundary. An optimiser of ours then relaxed on r²SCAN's forces the forms that might be lowest, and the forms and saddles of the lowest routes, aiming at 0.03 eV/Å, on 2 k-points and with a Gaussian smearing of 0.01 eV. Those runs had no spin. Hops in which atoms pass from site to site in a ring round the cell were left out. Each relaxed hop was traced from end to end, in steps that move no atom by more than about 0.7 Å, so a short one may have no points but its ends and its top. No frequencies were calculated. Each energy is a single point on 2 k-points, with a search for lower electronic states, extrapolated from a smearing of 0.01 eV. In the hybrids that search is the program's lighter one. The other methods are such single points on r²SCAN's deciding structures, on 2 k-points, scaled to their own volume of HfO2: HSE06 (510 eV, lengths × 1), DD-PBE0 (510 eV, lengths × 1.001) and PBEsol (510 eV, lengths × 0.9974). Lengths, charges and moments are r²SCAN's. DD-PBE0 is a dielectric-dependent hybrid, whose share of exact exchange, 0.22, is one over r²SCAN's electronic permittivity of the host. The cell's charge is fixed, on a uniform background, with no correction for its images. Levels are means over the k-points, counted from the perfect crystal's valence edge. One with little share near the defect is the host's. The cell's charge bends the bands, and so shifts them by tenths of an eV or more. A route is a chain of hops that carries Cu on without end, at least partly along the named direction, and its migration barrier is its highest point over that defect's lowest form. Each migration barrier counts from the lowest state in its own cell, so where the boundary binds the mover it can have a higher one than the crystal and still carry more.", "known_errors": "In random cases with a gap, a second search, twice as hard and on another potential, changed the easiest direction's value by 0.14 eV on average (10% of the mean value), and by over 0.1 eV in 2 of 12, and the other direction's by 0.05 eV on average (3% of the mean value), and by over 0.1 eV in 1 of 10. In tests, mostly of metals' grain boundaries, a new search in a cell of about twice the area changed the easiest direction's value by 0.15 eV on average (8% of the mean value), and by over 0.1 eV in 7 of 12, and the other direction's by 0.13 eV on average (6% of the mean value), and by over 0.1 eV in 3 of 11. One ordered boundary or interface at 0 K isn't a real one, which is more disordered and has many routes.", "lab_check": "This sort missed its lab check, of migration barriers in oxides. The mean error of r²SCAN was 2.69 eV for 6 measured activation energies, none in HfO₂ (75% of their size, with all of ours too low). Differences between movers in one oxide were off by 2.33 eV, or 166% of their measured size. A measured one can include the cost of forming the defect, which a migration barrier doesn't.", "clean_boundary": {"method": "r²SCAN", "crystal": "monoclinic", "disorientation_deg": 91.54, "energy_J_m2": 0.547, "excess_volume_A": 0.09, "roomiest_hole_radius_A": 2.13, "roomiest_hole_radius_in_the_bulk_A": 2.03, "repeat_in_coincidence_cells": 1, "found_by": "A search of 1,166 trials on interatomic potentials, ranked by the learned PET-MAD, varied the grains' slide, the boundary's number of atoms and its repeat, at the crystal's composition. r²SCAN relaxed the lowest candidates, and this is the lowest of those that ended soundly, or the simplest that ties with it. A candidate whose thin grains transformed to their middles fell lower, so this form is metastable in this cell."}, "gap_of_the_perfect_crystal_eV": {"r²SCAN": 4.59, "HSE06": 5.68, "DD-PBE0": 6.15, "PBEsol": 4.0}, "in_the_perfect_crystal": [{"defect": "Cu as an interstitial", "searched": {"PET-MAD": {"starts": 68, "forms": 1, "paths": 56}, "r²SCAN": {"forms": 1, "paths": 1}}, "forms": [{"form": "A", "Cu": {"neighbours_A": {"O": [1.9, 1.96, 1.97]}, "next_atom_beyond_those_A": 2.41, "Voronoi_volume_A3": 10.0, "Bader_charge_e": 0.65}, "levels": {"r²SCAN": {"highest_filled": {"eV": 1.13, "share_near_the_defect": 0.93}, "lowest_empty": {"eV": 4.7, "share_near_the_defect": 0.32}}, "HSE06": {"highest_filled": {"eV": 0.93, "share_near_the_defect": 0.91}, "lowest_empty": {"eV": 5.81, "share_near_the_defect": 0.3}}}, "over_the_lowest_form_eV": {"r²SCAN": 0.0}}], "main_hops": [{"hop": 1, "between_forms": ["A", "A"], "atoms_that_move_A": [["Cu", 3.27]], "Cu_at_the_top": {"neighbours_A": {"O": [1.81, 1.84, 2.0, 2.05]}, "next_atom_beyond_those_A": 2.39, "Voronoi_volume_A3": 9.9, "Bader_charge_e": 0.66}, "levels": {"r²SCAN": {"highest_filled": {"eV": 0.7, "share_near_the_defect": 0.93}, "lowest_empty": {"eV": 4.7, "share_near_the_defect": 0.21}}, "HSE06": {"highest_filled": {"eV": 0.44, "share_near_the_defect": 0.87}, "lowest_empty": {"eV": 5.82, "share_near_the_defect": 0.2}}}, "top_over_its_two_ends_eV": {"r²SCAN": [1.86, 1.86]}, "top_over_the_lowest_form_eV": {"r²SCAN": 1.86}}], "lowest_route_in_any_direction": {"hops_in_a_repeat": 2, "repeat_A": 5.29, "highest_hop": 1, "migration_barrier_eV": {"r²SCAN": 1.86, "HSE06": 1.89, "DD-PBE0": 1.87, "PBEsol": 1.82}}}], "at_the_boundary": [{"defect": "Cu as an interstitial", "searched": {"PET-MAD": {"starts": 188, "forms": 15, "paths": 94}, "r²SCAN": {"forms": 13, "paths": 2, "further_tops_looked_at": 1}}, "forms": [{"form": "A", "Cu": {"height_A": 0.26, "neighbours_A": {"O": [1.98, 2.0, 2.02]}, "next_atom_beyond_those_A": 2.29, "Voronoi_volume_A3": 10.0, "Bader_charge_e": 0.65}, "levels": {"r²SCAN": {"highest_filled": {"eV": 1.21, "share_near_the_defect": 0.94}, "lowest_empty": {"eV": 4.83, "share_near_the_defect": 0.11}}, "HSE06": {"highest_filled": {"eV": 0.82, "share_near_the_defect": 0.92}, "lowest_empty": {"eV": 5.94, "share_near_the_defect": 0.12}}}, "over_the_lowest_form_eV": {"r²SCAN": 0.0}}], "main_hops": [{"hop": 1, "between_forms": ["A", "A"], "atoms_that_move_A": [["Cu", 3.68]], "Cu_at_the_top": {"height_A": 0.25, "neighbours_A": {"O": [1.79, 1.81, 2.09]}, "next_atom_beyond_those_A": 2.46, "Voronoi_volume_A3": 11.3, "Bader_charge_e": 0.57}, "levels": {"r²SCAN": {"highest_filled": {"eV": 0.63, "share_near_the_defect": 0.91}, "lowest_empty": {"eV": 4.69, "share_near_the_defect": 0.44}}, "HSE06": {"highest_filled": {"eV": 0.46, "share_near_the_defect": 0.89}, "lowest_empty": {"eV": 5.8, "share_near_the_defect": 0.46}}}, "top_over_its_two_ends_eV": {"r²SCAN": [1.79, 1.79]}, "top_over_the_lowest_form_eV": {"r²SCAN": 1.79}}], "lowest_route_along_[001]": {"hops_in_a_repeat": 2, "repeat_A": {"[001]": 0.84, "normal to [001]": 7.23}, "highest_hop": 1, "migration_barrier_eV": {"r²SCAN": 1.79, "HSE06": 1.9, "DD-PBE0": 1.87, "PBEsol": 1.7}}, "lowest_route_along_the_normal_to_[001]": {"hops_in_a_repeat": 2, "repeat_A": {"[001]": 0.84, "normal to [001]": 7.23}, "highest_hop": 1, "migration_barrier_eV": {"r²SCAN": 1.79, "HSE06": 1.9, "DD-PBE0": 1.87, "PBEsol": 1.7}}}], "result": {"in the perfect crystal": {"migration_barrier_eV": {"r²SCAN": 1.86, "HSE06": 1.89, "DD-PBE0": 1.87, "PBEsol": 1.82}}, "along [001]": {"migration_barrier_eV": {"r²SCAN": 1.79, "HSE06": 1.9, "DD-PBE0": 1.87, "PBEsol": 1.7}}, "along the normal to [001]": {"migration_barrier_eV": {"r²SCAN": 1.79, "HSE06": 1.9, "DD-PBE0": 1.87, "PBEsol": 1.7}}, "easiest_direction_less_the_perfect_crystal_eV": {"r²SCAN": -0.07, "HSE06": 0.0, "DD-PBE0": -0.01, "PBEsol": -0.12}, "agreement": "In r²SCAN and PBEsol the migration barrier is lower along the boundary. In HSE06 and DD-PBE0 the difference is within 0.05 eV of zero. They span 0.12 eV, or 100% of the largest. A charged cell gives no segregation energy, so this doesn't say whether the boundary carries more or less than the crystal. A barrier can be higher only because the defect is bound.", "log10_rates": {"about": "The common logarithm of (kT/h) exp(−E/kT), per second, with that migration barrier as E. The prefactor is assumed, and entropies and correlation are left out, so it may be off by a few powers of ten. It's for a defect that is already there.", "at_400_C": {"easiest direction": {"r²SCAN": -0.3, "HSE06": -1.1, "DD-PBE0": -0.9, "PBEsol": 0.4, "spread": 1.5}, "perfect crystal": {"r²SCAN": -0.8, "HSE06": -1.0, "DD-PBE0": -0.9, "PBEsol": -0.5, "spread": 0.5}}, "at_1000_C": {"easiest direction": {"r²SCAN": 6.3, "HSE06": 5.9, "DD-PBE0": 6.0, "PBEsol": 6.7, "spread": 0.8}, "perfect crystal": {"r²SCAN": 6.1, "HSE06": 5.9, "DD-PBE0": 6.0, "PBEsol": 6.2, "spread": 0.3}}}}, "structures": {"of": "Cu as an interstitial, at the boundary, relaxed in r²SCAN", "cell_A": [[9.7484, 7.2311, 0.0], [-6.1364, 7.2311, 0.0], [0.0, 0.0, 32.7046]], "boundary_at_z_A": 16.35, "symbols": "O Hf O O O Hf O O Hf O O O Hf O O Hf O O O Hf O O Hf O O O Hf O O Hf O O O Hf O O Hf O O O Hf O Hf O O Hf Hf O O O O O O Hf Hf O O Hf Hf O O O O O O Hf Hf O O Hf Hf O O O O O O Hf Hf O O Hf O Hf O O O Hf O O Hf O O O Hf O Hf O O Hf Hf O O O O O O Hf Hf O O Hf Hf O O O O O O Hf Hf O O Hf Hf O O O O O O Hf Hf O O Hf Hf O O Hf Hf O O O O O O Hf Hf O O Hf Hf O O O O O O Hf Hf O O Hf Hf O O O O O O Hf Hf O O Hf O Hf O O O Hf O O Hf O O O Hf O Hf O O Hf Hf O O O O O O Hf Hf O O Hf Hf O O O O O O Hf Hf O O Hf Hf O O O O O O Hf Hf O O Hf Hf O O Hf Hf O O O O O O Hf Hf O O Hf Hf O O O O O O Hf Hf O O Hf Hf O O O O O O Hf Hf O O Hf O Hf O O O Hf O O Hf O O O Hf O Hf O O Hf Hf O O O O O O Hf Hf O O Hf Hf O O O O O O Hf Hf O O Hf Hf O O O O O O Hf Hf O O Hf Cu", "lowest_form_A": [[3.87, 0.85, 0.01], [1.39, 6.67, 0.08], [1.18, 1.12, 0.36], [-0.11, 6.23, 1.72], [2.53, 6.29, 1.74], [4.88, 0.76, 1.82], [2.33, 3.21, 1.88], [1.91, 6.83, 30.82], [4.46, 4.38, 30.88], [2.95, 2.68, 30.96], [0.32, 2.62, 30.99], [0.76, 4.74, 32.35], [1.81, 3.05, 32.62], [3.45, 4.46, 32.7], [3.03, 8.08, 0.01], [0.55, 13.9, 0.08], [0.34, 8.35, 0.36], [-0.95, 13.46, 1.72], [1.69, 13.52, 1.74], [4.03, 8.0, 1.82], [1.49, 10.44, 1.88], [1.07, 14.06, 30.82], [3.61, 11.61, 30.88], [2.11, 9.91, 30.96], [-0.53, 9.85, 30.99], [-0.08, 11.97, 32.35], [0.97, 10.28, 32.62], [2.61, 11.69, 32.7], [8.32, 8.08, 0.01], [5.84, 13.9, 0.08], [5.64, 8.35, 0.36], [4.35, 13.46, 1.72], [6.98, 13.52, 1.74], [9.33, 8.0, 1.82], [6.78, 10.44, 1.88], [6.36, 14.06, 30.82], [8.91, 11.61, 30.88], [7.4, 9.91, 30.96], [4.77, 9.85, 30.99], [5.22, 11.97, 32.35], [6.26, 10.28, 32.62], [7.9, 11.69, 32.7], [3.92, 4.56, 2.04], [-0.29, 2.84, 2.08], [1.18, 1.02, 3.23], [1.32, 6.5, 3.45], [1.29, 3.03, 3.61], [3.86, 0.57, 3.65], [0.07, 4.76, 3.8], [2.74, 4.75, 3.84], [2.56, 2.61, 5.26], [-0.09, 2.57, 5.3], [1.41, 6.86, 5.45], [4.0, 4.33, 5.5], [3.94, 0.89, 5.67], [4.05, 6.34, 5.94], [0.42, 4.58, 6.76], [1.35, 2.79, 7.01], [0.45, 6.58, 7.21], [3.07, 4.02, 7.3], [0.08, 1.12, 7.42], [2.72, 1.08, 7.47], [1.72, 6.15, 8.87], [4.37, 6.1, 8.92], [1.38, 3.2, 9.03], [3.99, 0.64, 9.11], [3.1, 4.43, 9.3], [4.02, 2.64, 9.59], [0.39, 0.88, 10.4], [0.5, 6.33, 10.65], [0.45, 2.89, 10.8], [3.04, 0.36, 10.89], [4.54, 4.65, 11.05], [1.89, 4.61, 11.08], [1.72, 2.47, 12.47], [4.38, 2.45, 12.55], [0.58, 6.66, 12.68], [3.16, 4.19, 12.71], [3.14, 0.72, 12.88], [3.25, 6.2, 13.11], [4.75, 4.38, 14.26], [0.53, 2.67, 14.21], [2.13, 3.99, 14.46], [-0.41, 6.45, 14.51], [1.95, 0.94, 14.61], [4.58, 0.98, 14.65], [3.23, 6.09, 15.96], [3.14, 0.52, 16.26], [0.56, 6.39, 16.35], [0.9, 2.85, 16.35], [2.63, 4.18, 16.43], [3.65, 2.48, 16.71], [4.12, 4.62, 18.06], [1.49, 4.56, 18.11], [-0.03, 2.94, 18.29], [2.61, 0.29, 18.23], [0.12, 6.31, 18.41], [5.18, 0.79, 18.43], [3.66, 2.59, 19.57], [2.71, 4.36, 19.83], [3.59, 0.59, 19.99], [0.99, 3.1, 20.06], [3.96, 6.08, 20.16], [1.3, 6.11, 20.21], [2.31, 1.0, 21.62], [4.96, 1.06, 21.65], [2.63, 3.98, 21.82], [0.03, 6.52, 21.88], [0.93, 2.72, 22.08], [-0.01, 4.51, 22.32], [3.6, 6.27, 23.12], [3.52, 0.83, 23.4], [3.58, 4.26, 23.6], [0.95, 6.83, 23.67], [4.79, 2.49, 23.79], [2.15, 2.54, 23.84], [2.3, 4.7, 25.24], [-0.34, 4.74, 25.28], [3.49, 0.42, 25.41], [0.87, 2.98, 25.5], [0.93, 6.42, 25.68], [0.84, 0.97, 25.95], [4.47, 2.73, 26.76], [3.52, 4.51, 27.04], [4.42, 0.72, 27.2], [1.83, 3.25, 27.26], [-0.51, 6.19, 27.41], [2.14, 6.24, 27.44], [3.16, 1.14, 28.87], [0.5, 1.15, 28.9], [3.44, 4.19, 29.05], [0.87, 6.65, 29.1], [1.74, 2.88, 29.26], [0.76, 4.64, 29.47], [-0.71, 6.46, 30.62], [4.34, 0.95, 30.66], [3.08, 11.8, 2.04], [-1.13, 10.07, 2.08], [0.34, 8.25, 3.23], [0.48, 13.73, 3.45], [0.45, 10.26, 3.61], [3.02, 7.8, 3.65], [-0.77, 12.0, 3.8], [1.9, 11.98, 3.84], [1.71, 9.85, 5.26], [-0.94, 9.8, 5.3], [0.57, 14.09, 5.45], [3.15, 11.56, 5.5], [3.1, 8.12, 5.67], [3.2, 13.57, 5.94], [-0.42, 11.81, 6.76], [0.5, 10.02, 7.02], [-0.39, 13.82, 7.21], [2.22, 11.26, 7.3], [-0.77, 8.35, 7.43], [1.88, 8.31, 7.47], [0.88, 13.38, 8.87], [3.53, 13.33, 8.92], [0.53, 10.43, 9.04], [3.15, 7.87, 9.11], [2.25, 11.66, 9.3], [3.18, 9.87, 9.59], [-0.45, 8.11, 10.4], [-0.35, 13.56, 10.64], [-0.39, 10.12, 10.81], [2.19, 7.59, 10.89], [3.7, 11.89, 11.05], [1.05, 11.84, 11.08], [0.87, 9.7, 12.5], [3.53, 9.69, 12.54], [-0.26, 13.88, 12.67], [2.31, 11.4, 12.71], [2.28, 7.95, 12.88], [2.41, 13.43, 13.1], [3.91, 11.61, 14.26], [-0.31, 9.89, 14.3], [1.3, 11.22, 14.46], [-1.29, 13.68, 14.5], [1.07, 8.16, 14.6], [3.7, 8.22, 14.63], [2.36, 13.34, 15.96], [2.21, 7.79, 16.26], [-0.34, 13.64, 16.36], [0.15, 10.0, 16.36], [1.79, 11.4, 16.43], [2.85, 9.71, 16.71], [3.29, 11.85, 18.06], [0.65, 11.79, 18.09], [-0.86, 10.09, 18.18], [1.73, 7.61, 18.23], [-0.73, 13.5, 18.43], [4.35, 8.01, 18.48], [2.83, 9.82, 19.57], [1.85, 11.57, 19.82], [2.74, 7.82, 19.99], [0.14, 10.3, 20.01], [3.12, 13.3, 20.16], [0.46, 13.32, 20.22], [1.47, 8.24, 21.62], [4.12, 8.28, 21.65], [1.78, 11.2, 21.81], [-0.81, 13.75, 21.89], [0.08, 9.96, 22.05], [-0.86, 11.74, 22.32], [2.76, 13.5, 23.12], [2.68, 8.06, 23.4], [2.73, 11.49, 23.6], [0.11, 14.06, 23.67], [3.95, 9.72, 23.78], [1.3, 9.77, 23.83], [1.46, 11.93, 25.24], [-1.18, 11.98, 25.28], [2.65, 7.65, 25.4], [0.03, 10.21, 25.49], [0.08, 13.64, 25.69], [-0.0, 8.2, 25.95], [3.63, 9.96, 26.76], [2.68, 11.74, 27.03], [3.58, 7.95, 27.2], [0.99, 10.48, 27.26], [-1.36, 13.42, 27.41], [1.29, 13.47, 27.44], [2.32, 8.37, 28.86], [-0.35, 8.38, 28.9], [2.6, 11.42, 29.05], [0.03, 13.88, 29.1], [0.9, 10.12, 29.26], [-0.08, 11.87, 29.47], [-1.55, 13.69, 30.62], [3.5, 8.18, 30.66], [8.37, 11.8, 2.04], [4.17, 10.07, 2.08], [5.64, 8.25, 3.23], [5.77, 13.73, 3.45], [5.74, 10.26, 3.61], [8.31, 7.8, 3.65], [4.53, 12.0, 3.8], [7.19, 11.98, 3.84], [7.01, 9.85, 5.26], [4.36, 9.8, 5.3], [5.86, 14.09, 5.45], [8.45, 11.56, 5.5], [8.39, 8.12, 5.67], [8.5, 13.57, 5.94], [4.87, 11.81, 6.76], [5.8, 10.02, 7.02], [4.9, 13.82, 7.21], [7.52, 11.26, 7.3], [4.53, 8.35, 7.43], [7.17, 8.31, 7.46], [6.17, 13.38, 8.87], [8.82, 13.33, 8.92], [5.83, 10.43, 9.04], [8.45, 7.86, 9.1], [7.55, 11.66, 9.3], [8.48, 9.87, 9.58], [4.85, 8.11, 10.4], [4.96, 13.56, 10.64], [4.9, 10.12, 10.81], [7.48, 7.59, 10.88], [8.99, 11.88, 11.05], [6.34, 11.84, 11.08], [6.16, 9.7, 12.49], [8.83, 9.68, 12.54], [5.04, 13.9, 12.68], [7.61, 11.42, 12.71], [7.56, 7.95, 12.86], [7.71, 13.43, 13.12], [9.21, 11.62, 14.22], [4.98, 9.87, 14.29], [6.6, 11.2, 14.48], [4.01, 13.66, 14.44], [6.34, 8.15, 14.57], [9.01, 8.24, 14.64], [7.71, 13.27, 15.96], [7.41, 7.77, 16.26], [4.98, 13.65, 16.34], [5.46, 9.95, 16.36], [7.1, 11.35, 16.44], [8.12, 9.67, 16.77], [8.56, 11.87, 18.09], [5.94, 11.78, 18.08], [4.44, 10.07, 18.18], [7.05, 7.58, 18.24], [4.59, 13.44, 18.49], [9.72, 8.05, 18.57], [8.12, 9.83, 19.61], [7.14, 11.59, 19.84], [8.03, 7.81, 20.01], [5.44, 10.31, 20.02], [8.41, 13.32, 20.16], [5.75, 13.31, 20.24], [6.76, 8.24, 21.62], [9.41, 8.28, 21.67], [7.07, 11.21, 21.82], [4.48, 13.75, 21.91], [5.37, 9.96, 22.05], [4.43, 11.74, 22.32], [8.05, 13.5, 23.11], [7.97, 8.06, 23.41], [8.03, 11.5, 23.6], [5.41, 14.06, 23.68], [9.24, 9.73, 23.79], [6.6, 9.77, 23.83], [6.76, 11.93, 25.24], [4.11, 11.98, 25.28], [7.94, 7.65, 25.41], [5.32, 10.21, 25.49], [5.38, 13.64, 25.69], [5.29, 8.2, 25.95], [8.92, 9.96, 26.77], [7.97, 11.75, 27.04], [8.87, 7.95, 27.2], [6.28, 10.48, 27.25], [3.94, 13.42, 27.41], [6.59, 13.47, 27.45], [7.61, 8.37, 28.87], [4.95, 8.38, 28.9], [7.89, 11.42, 29.05], [5.32, 13.88, 29.1], [6.19, 10.12, 29.26], [5.21, 11.87, 29.47], [3.75, 13.69, 30.62], [8.79, 8.18, 30.66], [0.43, 0.94, 16.61]], "top_of_the_easiest_route_A": [[3.87, 0.85, 0.01], [1.39, 6.67, 0.08], [1.18, 1.12, 0.36], [-0.11, 6.23, 1.72], [2.53, 6.29, 1.74], [4.88, 0.76, 1.82], [2.33, 3.21, 1.88], [1.91, 6.83, 30.82], [4.46, 4.38, 30.88], [2.95, 2.68, 30.96], [0.32, 2.62, 30.99], [0.76, 4.74, 32.35], [1.81, 3.05, 32.62], [3.45, 4.46, 32.7], [3.03, 8.08, 0.01], [0.55, 13.9, 0.08], [0.34, 8.35, 0.36], [-0.95, 13.46, 1.72], [1.69, 13.52, 1.74], [4.03, 8.0, 1.82], [1.49, 10.44, 1.88], [1.07, 14.06, 30.82], [3.61, 11.61, 30.88], [2.11, 9.91, 30.96], [-0.53, 9.85, 30.99], [-0.08, 11.97, 32.35], [0.97, 10.28, 32.62], [2.61, 11.69, 32.7], [8.32, 8.08, 0.01], [5.84, 13.9, 0.08], [5.64, 8.35, 0.36], [4.35, 13.46, 1.72], [6.98, 13.52, 1.74], [9.33, 8.0, 1.82], [6.78, 10.44, 1.88], [6.36, 14.06, 30.82], [8.91, 11.61, 30.88], [7.4, 9.91, 30.96], [4.77, 9.85, 30.99], [5.22, 11.97, 32.35], [6.26, 10.28, 32.62], [7.9, 11.69, 32.7], [3.92, 4.57, 2.04], [-0.29, 2.84, 2.08], [1.18, 1.02, 3.23], [1.32, 6.5, 3.44], [1.29, 3.03, 3.6], [3.86, 0.57, 3.64], [0.07, 4.76, 3.8], [2.74, 4.75, 3.84], [2.56, 2.62, 5.25], [-0.09, 2.57, 5.29], [1.41, 6.86, 5.44], [3.99, 4.34, 5.5], [3.94, 0.9, 5.66], [4.05, 6.34, 5.94], [0.42, 4.58, 6.75], [1.34, 2.79, 7.01], [0.46, 6.58, 7.2], [3.06, 4.03, 7.29], [0.07, 1.12, 7.41], [2.72, 1.08, 7.45], [1.72, 6.14, 8.86], [4.37, 6.1, 8.91], [1.37, 3.2, 9.03], [4.01, 0.64, 9.07], [3.09, 4.43, 9.29], [4.03, 2.64, 9.56], [0.4, 0.87, 10.37], [0.5, 6.32, 10.64], [0.45, 2.88, 10.81], [3.06, 0.36, 10.84], [4.53, 4.65, 11.04], [1.88, 4.61, 11.07], [1.7, 2.46, 12.47], [4.38, 2.46, 12.52], [0.55, 6.67, 12.66], [3.14, 4.19, 12.71], [3.15, 0.75, 12.83], [3.23, 6.19, 13.1], [4.77, 4.39, 14.25], [0.5, 2.64, 14.28], [2.15, 3.92, 14.46], [-0.44, 6.45, 14.5], [1.9, 0.92, 14.54], [4.52, 1.0, 14.62], [3.15, 6.03, 15.89], [3.04, 0.52, 16.23], [0.53, 6.4, 16.35], [0.96, 2.72, 16.35], [2.59, 4.12, 16.43], [3.63, 2.43, 16.75], [4.06, 4.63, 18.06], [1.44, 4.51, 18.09], [-0.04, 2.82, 18.18], [2.58, 0.24, 18.24], [0.1, 6.27, 18.41], [5.2, 0.79, 18.52], [3.62, 2.58, 19.58], [2.65, 4.35, 19.82], [3.61, 0.58, 20.02], [0.95, 3.07, 20.04], [3.94, 6.06, 20.18], [1.28, 6.09, 20.21], [2.3, 1.02, 21.65], [4.95, 1.05, 21.66], [2.62, 3.97, 21.81], [0.02, 6.51, 21.89], [0.92, 2.72, 22.06], [-0.01, 4.51, 22.34], [3.58, 6.26, 23.11], [3.52, 0.83, 23.43], [3.56, 4.26, 23.6], [0.93, 6.84, 23.68], [4.79, 2.49, 23.8], [2.14, 2.54, 23.85], [2.29, 4.7, 25.24], [-0.35, 4.74, 25.29], [3.5, 0.41, 25.43], [0.87, 2.98, 25.5], [0.92, 6.41, 25.69], [0.84, 0.97, 25.97], [4.46, 2.74, 26.77], [3.51, 4.52, 27.04], [4.42, 0.73, 27.21], [1.83, 3.26, 27.26], [-0.52, 6.19, 27.42], [2.13, 6.24, 27.45], [3.16, 1.14, 28.87], [0.49, 1.15, 28.91], [3.44, 4.19, 29.06], [0.87, 6.65, 29.1], [1.74, 2.88, 29.26], [0.76, 4.64, 29.47], [-0.71, 6.46, 30.63], [4.34, 0.95, 30.67], [3.08, 11.8, 2.04], [-1.13, 10.07, 2.07], [0.34, 8.25, 3.23], [0.48, 13.73, 3.44], [0.44, 10.26, 3.6], [3.02, 7.8, 3.65], [-0.77, 12.0, 3.8], [1.9, 11.98, 3.83], [1.72, 9.84, 5.25], [-0.94, 9.8, 5.29], [0.57, 14.09, 5.44], [3.16, 11.56, 5.49], [3.1, 8.12, 5.66], [3.21, 13.58, 5.92], [-0.42, 11.81, 6.75], [0.51, 10.02, 7.0], [-0.39, 13.82, 7.21], [2.23, 11.26, 7.28], [-0.76, 8.35, 7.41], [1.88, 8.31, 7.46], [0.88, 13.38, 8.86], [3.53, 13.33, 8.88], [0.54, 10.43, 9.01], [3.15, 7.86, 9.1], [2.26, 11.66, 9.28], [3.18, 9.87, 9.57], [-0.44, 8.11, 10.37], [-0.35, 13.56, 10.64], [-0.39, 10.12, 10.78], [2.2, 7.58, 10.88], [3.7, 11.89, 11.01], [1.04, 11.83, 11.06], [0.85, 9.68, 12.45], [3.52, 9.68, 12.52], [-0.27, 13.87, 12.67], [2.31, 11.39, 12.68], [2.25, 7.96, 12.87], [2.43, 13.42, 13.02], [3.92, 11.65, 14.16], [-0.34, 9.86, 14.23], [1.32, 11.1, 14.44], [-1.34, 13.7, 14.5], [1.03, 8.15, 14.59], [3.65, 8.24, 14.61], [1.82, 13.26, 15.93], [2.18, 7.74, 16.24], [-0.59, 13.9, 16.43], [0.07, 9.95, 16.35], [1.64, 11.24, 16.43], [2.83, 9.68, 16.75], [3.24, 11.9, 18.12], [0.56, 11.77, 18.09], [-0.92, 10.08, 18.21], [1.77, 7.53, 18.22], [-0.78, 13.52, 18.45], [4.37, 8.06, 18.6], [2.77, 9.83, 19.56], [1.79, 11.57, 19.84], [2.72, 7.81, 20.0], [0.1, 10.31, 20.05], [3.14, 13.28, 20.27], [0.46, 13.31, 20.24], [1.45, 8.23, 21.63], [4.1, 8.29, 21.67], [1.78, 11.2, 21.82], [-0.83, 13.74, 21.9], [0.07, 9.95, 22.08], [-0.86, 11.74, 22.34], [2.74, 13.5, 23.17], [2.66, 8.05, 23.41], [2.72, 11.48, 23.62], [0.09, 14.07, 23.68], [3.94, 9.72, 23.81], [1.3, 9.77, 23.85], [1.45, 11.93, 25.25], [-1.2, 11.98, 25.28], [2.64, 7.64, 25.41], [0.02, 10.21, 25.5], [0.07, 13.64, 25.7], [0.0, 8.21, 25.96], [3.62, 9.96, 26.77], [2.67, 11.75, 27.04], [3.57, 7.95, 27.21], [0.98, 10.48, 27.26], [-1.36, 13.42, 27.41], [1.29, 13.47, 27.45], [2.31, 8.37, 28.87], [-0.35, 8.38, 28.91], [2.59, 11.42, 29.06], [0.02, 13.88, 29.1], [0.9, 10.12, 29.26], [-0.08, 11.87, 29.47], [-1.55, 13.69, 30.63], [3.5, 8.18, 30.66], [8.38, 11.79, 2.04], [4.17, 10.07, 2.07], [5.63, 8.25, 3.23], [5.77, 13.73, 3.44], [5.74, 10.26, 3.6], [8.31, 7.8, 3.65], [4.53, 11.99, 3.79], [7.19, 11.98, 3.84], [7.01, 9.84, 5.25], [4.36, 9.8, 5.29], [5.87, 14.09, 5.43], [8.45, 11.56, 5.5], [8.39, 8.13, 5.66], [8.5, 13.57, 5.94], [4.88, 11.81, 6.74], [5.8, 10.02, 7.01], [4.9, 13.82, 7.18], [7.53, 11.25, 7.29], [4.53, 8.35, 7.42], [7.17, 8.31, 7.46], [6.19, 13.37, 8.82], [8.83, 13.32, 8.91], [5.83, 10.44, 9.02], [8.44, 7.86, 9.1], [7.56, 11.65, 9.29], [8.48, 9.86, 9.58], [4.85, 8.11, 10.39], [4.97, 13.54, 10.54], [4.9, 10.12, 10.8], [7.47, 7.6, 10.87], [8.99, 11.88, 11.04], [6.35, 11.84, 11.06], [6.15, 9.72, 12.48], [8.81, 9.67, 12.54], [5.09, 13.91, 12.55], [7.61, 11.42, 12.71], [7.54, 7.95, 12.87], [7.68, 13.43, 13.12], [9.23, 11.62, 14.21], [4.96, 9.89, 14.27], [6.6, 11.19, 14.48], [4.09, 13.72, 14.21], [6.28, 8.18, 14.54], [8.97, 8.16, 14.61], [7.76, 13.33, 16.0], [7.29, 7.91, 16.28], [5.21, 13.4, 16.09], [5.44, 9.95, 16.39], [7.03, 11.46, 16.46], [8.1, 9.75, 16.72], [8.55, 11.84, 18.09], [5.91, 11.8, 18.16], [4.41, 10.07, 18.22], [7.03, 7.57, 18.26], [4.63, 13.45, 18.77], [9.7, 7.96, 18.55], [8.1, 9.78, 19.57], [7.18, 11.54, 19.85], [8.03, 7.79, 20.02], [5.41, 10.34, 20.06], [8.42, 13.29, 20.17], [5.82, 13.3, 20.4], [6.75, 8.23, 21.63], [9.4, 8.28, 21.69], [7.11, 11.15, 21.83], [4.47, 13.76, 22.01], [5.36, 9.95, 22.07], [4.46, 11.74, 22.39], [8.03, 13.49, 23.11], [7.95, 8.07, 23.42], [8.03, 11.49, 23.62], [5.4, 14.09, 23.73], [9.24, 9.72, 23.81], [6.59, 9.77, 23.86], [6.75, 11.94, 25.25], [4.1, 11.98, 25.3], [7.93, 7.65, 25.42], [5.32, 10.21, 25.5], [5.38, 13.64, 25.73], [5.29, 8.2, 25.96], [8.92, 9.97, 26.77], [7.97, 11.75, 27.04], [8.86, 7.96, 27.21], [6.28, 10.49, 27.26], [3.93, 13.42, 27.42], [6.59, 13.46, 27.47], [7.61, 8.37, 28.87], [4.94, 8.38, 28.91], [7.89, 11.42, 29.06], [5.32, 13.88, 29.11], [6.19, 10.12, 29.26], [5.21, 11.87, 29.47], [3.75, 13.69, 30.63], [8.79, 8.18, 30.67], [-0.13, -1.14, 16.6]]}, "run_times": ["search for forms and paths on the learned potential PET-MAD (325 atoms): 15,624 s on 16 vCPUs (AMD EPYC 9755).", "r²SCAN relaxations of forms, paths and saddles in the DFT code, 42 runs (325 atoms): 33 to 335 s each on one H100.", "search for forms and paths on the learned potential PET-MAD, 8 runs (241 to 325 atoms): 1 to 4,423 s each on 8 vCPUs (AMD EPYC 9755).", "r²SCAN single point, with a search for lower electronic states, in the DFT code, 5 runs (240 to 325 atoms): 27 to 56 s each on one H100.", "HSE06 stresses of the perfect crystal, for its lattice, in the DFT code (12 atoms): 42 s on 16 vCPUs (AMD EPYC).", "HSE06 single point, with a search for lower electronic states, in the DFT code, 4 runs (241 to 325 atoms): 93 to 175 s each on one H100.", "r²SCAN electronic permittivity of the perfect crystal (12 atoms): 29 s on 16 vCPUs (AMD EPYC).", "DD-PBE0 stresses of the perfect crystal, for its lattice, in the DFT code (12 atoms): 34 s on 16 vCPUs (AMD EPYC).", "DD-PBE0 single point, with a search for lower electronic states, in the DFT code, 4 runs (241 to 325 atoms): 102 to 212 s each on one H100.", "PBEsol stresses of the perfect crystal, for its lattice, in the DFT code (12 atoms): 10 s on 16 vCPUs (AMD EPYC).", "PBEsol single point, with a search for lower electronic states, in the DFT code, 4 runs (241 to 325 atoms): 21 to 42 s each on one H100.", "r²SCAN single point, with a search for lower electronic states, in the DFT code (324 atoms): 47 s on one H200.", "HSE06 single point, with a search for lower electronic states, in the DFT code, 2 runs (240 to 324 atoms): 86 to 142 s each on one H200.", "DD-PBE0 single point, with a search for lower electronic states, in the DFT code, 2 runs (240 to 324 atoms): 99 to 173 s each on one H200.", "PBEsol single point, with a search for lower electronic states, in the DFT code, 2 runs (240 to 324 atoms): 21 to 27 s each on one H200.", "r²SCAN band edges of the perfect crystal (12 atoms): 5 s on 16 vCPUs (AMD EPYC).", "HSE06 band edges of the perfect crystal (12 atoms): 14 s on 16 vCPUs (AMD EPYC).", "DD-PBE0 band edges of the perfect crystal (12 atoms): 16 s on 16 vCPUs (AMD EPYC).", "PBEsol band edges of the perfect crystal (12 atoms): 4 s on 16 vCPUs (AMD EPYC).", "r²SCAN relaxations of forms, paths and saddles in the DFT code, 27 runs (241 atoms): 211 to 2,390 s each on 16 vCPUs (AMD EPYC 9755, Intel Xeon 6975P-C, Intel Xeon Platinum 8488C)."]}